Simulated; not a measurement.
{"formula": "LaCo3O6", "space_group": "C2/m", "property": "magnetic ground state among collinear orders", "method": {"name": "r²SCAN+U (U = 2.3 eV on Co)", "program": "dft", "known_error": "On oxides and halides with a U in our tests, it told rightly whether a magnet has a net moment or is an antiferromagnet in 158 of 184, missed measured ordered moments by 0.3 μB on average, and gave an order to 10 of 11 that really have none. Its competing phases and elements may have used one too. Put on one zero, their energies agreed within 0.13 meV per atom in nine of ten, but about one magnetic run in fifty ended in another state."}, "notes": ["In a compound of low-spin Fe, Co or Ni without moments, the gap in r²SCAN+U can be too wide as well as too narrow."], "structure": {"cell": {"a": 4.897, "b": 8.479, "c": 5.813, "beta": 106.19}, "sites": [["La", "2a", 0, 0, 0], ["Co", "2d", 0, 0.5, 0.5], ["Co", "4h", 0, 0.1679, 0.5], ["O", "4i", 0.2261, 0, 0.6787], ["O", "8j", 0.2262, 0.3332, 0.6801]], "relaxed_in": "r²SCAN+U (U = 2.3 eV on Co)", "starting_structure": "a guess, made by putting other elements into another crystal's structure, and relaxing or resizing it with learned potentials"}, "values": {"magnetic_order": "none", "kind_of_order_is_decided_in_this_method": true, "net_moment_μB_per_formula_unit": 0.0}, "ground_state": {"method": "r²SCAN+U", "program": "dft", "energy_above_hull_meV_per_atom": 6}, "notes_on_the_results": {"notes": ["No lower state came from starting with parallel or opposed spins.", "A run that starts from free atoms' orbitals, with high parallel spins, ends instead in another insulating state with moments of 3.0 μB. That lies 351 meV per atom above the lowest state that a search of the orbitals finds, with both on a starting guess that a learned potential had relaxed and DFT hadn't."]}}